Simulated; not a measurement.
{"formula": "Na3ScF6", "space_group": "P2_1/c", "property": "point defect", "of": {"defect": "Zr on Sc's site"}, "method": {"name": "r²SCAN supercell at one k-point, searched from several starting structures in PBEsol, corrected for its size, and set against HSE06's band edges", "program": "VASP 6.6.1, with our DFT code for the band edges and the permittivity, and pydefect 0.10.1 for the correction"}, "notes": ["Charges from +1 to −1 were calculated, in a supercell of 80 atoms whose images lie 11.1 Å apart. There, at one mean-value k-point, away from Γ, VASP relaxed eleven defect structures with PBEsol, and then, with r²SCAN, the best at each charge that the defect held. A relaxation stops, often at its first step in the second functional, once it is predicted to gain under 4 meV more in the first or 8 meV in the second, and that gain is counted. One that runs out of steps may have up to 50 meV left. The size correction (after Kumagai and Oba) uses a static permittivity of 7 to 67 by axis.", "Each charge's spin was chosen at a k-point that splits degenerate levels, and in PBEsol unless another came close there, so a higher one may be the true one. Only the nearest neighbours are listed, so longer bonds may be left out.", "The remaining notes are on the crystal's structure and ground state.", "The gap of a halide in r²SCAN is typically 25 to 35% too narrow, by our tests."], "caution": "Some of these results are doubtful; see the notes after them.", "values": {"stable_charges": null, "transition_levels": null, "formation_energy_with_fermi_level_at_valence_band_top_eV": null, "formation_energy_with_fermi_level_in_mid_gap_eV": null}, "structure": {"cell": {"a": 5.536, "b": 5.792, "c": 9.666, "beta": 123.73}, "sites": [["Na", "2a", 0, 0, 0], ["Na", "4e", 0.221, 0.0596, 0.7399], ["Sc", "2d", 0.5, 0, 0.5], ["F", "4e", 0.1474, 0.1792, 0.4455], ["F", "4e", 0.2483, 0.7137, 0.4198], ["F", "4e", 0.3966, 0.0682, 0.2681]], "relaxed_in": "r²SCAN", "starting_structure": "a measured one from the Crystallography Open Database"}, "ground_state": {"method": "r²SCAN", "program": "our DFT code", "energy_above_hull_meV_per_atom": 0, "magnetic_order": "none"}, "notes_on_the_results": {"notes": ["The band edges are HSE06's, by our DFT code, 9.3 eV apart. Aligned by the mean electrostatic potential, HSE06's valence-band top lies 1.05 eV below r²SCAN's, and its conduction-band bottom 0.29 eV above r²SCAN's, whose gap is 7.99 eV with the supercell's settings. Unless it is said below, a deep level stays put while those edges move, so its depth changes by that edge's shift.", "The defect's levels aren't settled, since at a charge of 0 and −1 a run didn't finish or didn't settle.", "The study goes on without counting those runs of the defect, so none of the numbers below is settled. As the Fermi level rises through the gap, the defect's charge goes from +1 to 0, then −1. (+1/0) lies 7.54 eV above the valence-band top and 1.79 eV below the conduction-band bottom. (0/−1) lies 9.07 eV above the valence-band top and 0.26 eV below the conduction-band bottom. A missing state could only deepen the donor level.", "At a charge of +1, it has 6 F at 2.02 Å, where Sc had 6 F at 2.02 Å. At a charge of 0, with one unpaired electron and 89% of the atoms' spin on one Zr, it has 6 F at 2.12 Å, where Sc had 6 F at 2.02 Å. At a charge of −1, it has 6 F at 2.14 to 2.19 Å, where Sc had 6 F at 2.02 Å.", "Formation energy, not settled: −1.86 eV with the Fermi level in mid-gap (−6.53 eV at the valence-band top and 0.76 eV at the conduction-band bottom), under the conditions of growth that favour the defect most, with chemical potentials, counted from the elements at 0 K, of 0.00 eV for Zr and −1.65 eV for Sc, in equilibrium with elemental Zr, solid NaF from the Materials Project and solid Na₅Zr₂F₁₃ from the Materials Project. Where the energy is below zero, the defect would form until it had moved the Fermi level.", "At a charge of 0 the defect can capture a hole from the valence-band top, which frees 7.54 eV. Its luminescence isn't settled, since its levels aren't, so these numbers are only for information. The atoms then move, by 4.4 amu^½ Å in mass-weighted distance, and give 2.20 eV to phonons, so the emission peaks at 5.35 eV. Of that relaxation, 0.82 eV is the correction for the cell's size, mostly for the ions' polarisation beyond it. The motion and its forces are only those within the cell. By the forces that set off that motion, the phonons' mean energy is 48 meV, and so the Huang–Rhys factor is 45. That makes the band 0.77 eV wide at half its height in the cold, and 0.90 eV at 300 K. The two states' parabolas cross 3.2 eV up, which is the classical barrier to capture without light. Any error in HSE06's gap passes into these energies.", "At a charge of 0 and −1 at least one starting structure didn't settle, or rearranged the whole cell, and is left out. Where Zr has a partly filled d or f shell, its levels are less sure, since r²SCAN misplaces such a shell."], "on_the_method": {"known_error": "Twenty donors' levels were 0.15 eV from measured ones on average, but the seven deeper than 0.1 eV were 0.4 off and the worst 1.4; formation energies were 0.5 eV off for Schottky and Frenkel pairs, nearly all in halides, and a like calculation of neutral oxygen vacancies was 0.8 eV off."}}, "run_times": {"this_property": ["Our DFT code, r²SCAN single point (20 atoms, 36 k-points): 8 s on 4 vCPUs (AMD EPYC).", "Our DFT code, HSE06 single point with band energies (20 atoms, 24 k-points, bands at 8 k-points): 95 s on 16 vCPUs (AMD EPYC).", "Our DFT code, r²SCAN single point with band energies (20 atoms, 72 k-points, bands at 4 k-points): 17 s on 4 vCPUs (AMD EPYC).", "Our DFT code, r²SCAN DFPT Γ-point phonons, permittivity and Born charges with their ground state (20 atoms, 36 k-points, further k-points of its own for the field's response): 33 s on 16 vCPUs (AMD EPYC).", "pydefect, finite-size charge corrections, 11 runs: 2 to 4 s each on 4 vCPUs, summing to 28 s.", "Its runs, timed or not, include those on the perfect crystal, and any on an element, but not those behind its hull of competing phases."]}}